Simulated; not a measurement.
{"molecule": "Si(vinyl)Cl3", "what": "The cross section and rate for the ionisation of trichloro(vinyl)silane by electrons, with its polarisability, in the gas", "formula": "C2H3Cl3Si", "ligands": {"vinyl": "vinyl"}, "about": "Each species is calculated as one molecule in vacuum, in its lowest form found. Molecules are chosen to fill series, and some have never been made.", "series": ["The ions of M(vinyl)Cl3, in the gas", "The ions of SiCl3X, in the gas", "The ions of Si(vinyl)X3, in the gas", "The ions of Si(vinyl)₄₋ₙClₙ, in the gas", "The ions of Si(vinyl)Clₙ, in the gas"], "method": {"structure": "The lowest form found of the neutral, a singlet, from starts that the learned potential OrbMol-v2 proposed. It was relaxed in ωB97X-D3(BJ), in PySCF.", "cross_section": "The binary-encounter-Bethe (BEB) model of Kim and Rudd (Phys. Rev. A 50, 3954), a formula with no fitted constant, on the binding and kinetic energies of Hartree–Fock orbitals from PySCF 2.15.1. Those are in def2-TZVP. The level with the largest share (99%) of the orbital that ωB97X-D3(BJ)'s ion lacks is moved to ωB97M-V's vertical ionisation energy, as is any that lies above that, and the others keep Hartree–Fock's energies, which are often too deep. The rates depend strongly on those levels, so they're rougher than the peak. It's the total over all the ions that a collision gives, but leaves out excitation followed by autoionisation. Orbitals of like energies are listed together. Atoms beyond Ne have that basis uncontracted, and SBKJC core potentials, after Huo and Kim (Chem. Phys. Lett. 319, 576). Ionisation from those cores is left out.", "on_G₀W₀'s_levels": "The same sum, on ωB97X-D3(BJ)'s orbitals in that basis, with their binding energies from PySCF's G₀W₀ (density-fitted, by analytic continuation), and with no level moved. Each estimates a band of the photoelectron spectrum, without spin–orbit coupling, though beyond about 20 eV a real band often breaks up into satellites. Levels that DFT puts deeper than 40 eV only keep DFT's energies, and are marked so. A level's make-up is Löwdin's, in the free atoms' orbitals.", "dipole_and_polarisability": "ωB97M-V without its VV10 term, in PySCF, with all electrons in x2c-TZVPPall and diffuse functions. The polarisability is the electronic part alone, from the dipole in small static fields."}, "checks_against_measurements": ["On 13 measured peak cross sections of main-group molecules (etchants, CO2 and halides of Si, Ga, Ge and Sn), BEB on Hartree–Fock's levels is off by a mean of 1.54 Å² (20.6%), and it misses the limits that were set beforehand (20% in values, 50% in their differences, and 85% of those with the right sign). Its mean signed error is -9.8%, and its largest is 3.71 Å². Its differences between related molecules are 38% off, and 10 of the 11 that are clearly not zero have the right sign. On those 13, BEB on G₀W₀'s levels is off by 22.7%, and misses the limits too. On 7 more (alcohols, oxides of nitrogen and C2H2), which are too few to judge, the two are off by 12.5% and 20.6%, or 16.1% and 19.5% with a rough value for SiMe4.", "The rates, and the cross sections away from the peak, aren't checked.", "On 240 measured photoelectron bands up to 20 eV, of 50 small closed-shell molecules with no metal (matched in order), G₀W₀ is off by a mean of 0.24 eV (1.6%) and at most 1.0 eV, which passes the limit of 3% that was set beforehand. On 58 measured first bands of closed shells, many with heavy atoms, G₀W₀ is off by a mean of 0.15 eV (1.3%) and at most 0.5 eV, which passes the limit of 3% that was set beforehand. Radicals' aren't checked.", "On 16 measured polarisabilities (of hydrides, halides, three metallocenes and OsO4), ωB97M-V is off by a mean of 0.31 Å³ (3.6%), which passes the limit of 6% that was set beforehand, as do its trends. It had no case like this one, so this counts as unchecked."], "vertical_ionisation_energy_eV": {"ωB97M-V": 10.78, "PBE0-D3(BJ)": 10.54, "r²SCAN-D4": 10.31, "B2GP-PLYP-D3(BJ)": 10.83, "CCSD(T)": 11.01}, "Hartree–Fock_orbitals_[binding_eV,kinetic_eV,electrons]": [[11.1, 26.6, 2, "moved to the ionisation energy"], [12.5, 25.0, 2], [12.6, 28.3, 2], [12.9, 24.3, 4], [13.6, 22.7, 4], [14.4, 24.6, 2], [15.5, 22.3, 4], [16.5, 29.2, 2], [17.8, 26.2, 2], [19.2, 21.1, 2], [22.3, 31.5, 2], [28.9, 39.8, 2], [30.0, 14.9, 4], [31.2, 12.9, 2], [306.3, 435.9, 4]], "BEB_cross_section_Å²": {"12 eV": 0.151, "15 eV": 1.52, "20 eV": 5.21, "30 eV": 10.5, "50 eV": 14.9, "70 eV": 15.8, "100 eV": 15.3, "200 eV": 11.9, "500 eV": 6.87, "1000 eV": 4.13}, "its_peak": {"eV": 72, "Å²": 15.8}, "BEB_rate_coefficient_for_Maxwellian_electrons_m³_per_s": {"kT = 2 eV": {"value": 2.1e-16, "with_the_methods'_highest_and_lowest_ionisation_energies": [2e-16, 2.4e-16]}, "kT = 3 eV": {"value": 2.2e-15, "with_the_methods'_highest_and_lowest_ionisation_energies": [2.2e-15, 2.4e-15]}, "kT = 5 eV": {"value": 1.8e-14, "with_the_methods'_highest_and_lowest_ionisation_energies": [1.7e-14, 1.8e-14]}, "kT = 10 eV": {"value": 1e-13, "with_the_methods'_highest_and_lowest_ionisation_energies": [1e-13, 1e-13]}}, "on_G₀W₀'s_levels": {"G₀W₀_levels_[binding_eV,kinetic_eV,electrons,make-up]": [[11.0, 28.4, 2, "79% C 2p"], [11.8, 25.3, 2, "100% Cl 3p"], [11.8, 29.0, 2, "52% Cl 3p, 31% C 2p"], [12.2, 24.6, 4, "90% Cl 3p"], [12.9, 22.9, 4, "98% Cl 3p"], [13.5, 25.1, 2, "43% Cl 3p, 25% C 2p"], [14.6, 24.5, 2, "69% Cl 3p"], [14.7, 21.3, 2, "76% Cl 3p"], [15.3, 28.8, 2, "47% C 2p, 24% Cl 3p"], [16.5, 25.9, 2, "51% C 2p"], [17.8, 21.8, 2, "32% Cl 3p, 27% C 2p"], [20.0, 31.4, 2, "30% C 2s, 27% C 2p"], [24.9, 40.5, 2, "63% C 2s"], [25.4, 15.0, 4, "84% Cl 3s"], [26.4, 12.7, 2, "71% Cl 3s"], [280.2, 435.4, 4, "99% C 1s", "DFT's"]], "BEB_cross_section_Å²": {"12 eV": 0.146, "15 eV": 2.11, "20 eV": 6.37, "30 eV": 12.3, "50 eV": 16.9, "70 eV": 17.7, "100 eV": 17.0, "200 eV": 13.1, "500 eV": 7.48, "1000 eV": 4.48}, "its_peak": {"eV": 70, "Å²": 17.7}, "BEB_rate_coefficient_for_Maxwellian_electrons_m³_per_s": {"kT = 2 eV": 2.8e-16, "kT = 3 eV": 2.9e-15, "kT = 5 eV": 2.2e-14, "kT = 10 eV": 1.2e-13}, "agreement": "Its first level, at 11.00 eV, is 2% above ωB97M-V's vertical ionisation energy. Its peak is 12% above that on Hartree–Fock's levels, and its rate at kT = 3 eV is 28% above theirs."}, "in_ωB97M-V": {"dipole_moment_D": 2.1, "mean_polarisability_Å³": 13.2}, "atoms_in_ωB97X-D3(BJ)_Å": "Si 0.000 0.000 0.000; C 1.077 -1.450 2.133; C -0.013 -1.137 1.441; H 2.051 -1.043 1.881; H 1.038 -2.128 2.982; H -0.971 -1.565 1.729; Cl -1.229 1.584 0.338; Cl 1.876 0.696 -0.357; Cl -0.670 -0.957 -1.664", "run_times": ["ωB97X-D3(BJ) relaxations of a neutral species, with its vibrations, and its single points in four functionals and with spin–orbit coupling, and its ions at that structure, its Hartree–Fock orbitals and its dipole in small fields, in PySCF (9 atoms): 339 s on 8 vCPUs (AMD EPYC).", "ωB97X-D3(BJ) single points of a neutral and its cation, with the neutral's Hartree–Fock orbitals and G0W0 levels, in PySCF (9 atoms): 102 s on 4 vCPUs (Intel Xeon)."]}